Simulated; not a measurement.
{"formula": "Sr2MgZn3Sn4", "space_group": "P-4m2", "property": "relaxed structure and formation energy", "method": {"name": "r²SCAN", "program": "dft", "known_error": "On alloys and other crystals with few anions or none in our tests, it missed measured formation enthalpies by 0.05 eV per atom and volumes by 1.5% on average. Its competing phases and elements may have used any of our builds. Put on one zero, their energies agreed within 0.13 meV per atom in nine of ten, but about one magnetic run in fifty ended in another state."}, "notes": ["A learned potential took the relaxation's first steps, and DFT finished it. No distortion of lower symmetry was looked for, except any that an order of spins or orbitals brings, so the crystal may be unstable against one.", "The values with spin–orbit coupling rest on a further run, with no atom moved. All the others leave it out.", "The hull is built from a list of measured and predicted phases of these elements, in the same method. Most of those were relaxed by a learned potential and then loosely by DFT, which in a few left the potential's cell as it was.", "The states at the Fermi level are averaged over about 0.1 eV.", "A label such as Zn1 counts that element's sites, in the structure's order.", "Our list of phases has no other structure of this formula, so none was compared.", "r²SCAN puts grey tin, the reference for Sn, about 0.1 eV per atom too far below white tin, the metal (against the real difference in Mehl et al., arXiv:2010.07168). So a metal's formation energy can be about 0.1 eV too high for each Sn atom, as our fit to measured intermetallics also finds, with a wide scatter. That changes its energy above the hull only where elemental Sn is a competing phase."], "structure": {"cell": {"a": 4.658, "c": 11.586}, "sites": [["Sr", "2g", 0, 0.5, 0.255], ["Mg", "1a", 0, 0, 0], ["Zn", "1b", 0.5, 0.5, 0], ["Zn", "2g", 0, 0.5, 0.6339], ["Sn", "1c", 0.5, 0.5, 0.5], ["Sn", "1d", 0, 0, 0.5], ["Sn", "2g", 0, 0.5, 0.8597]], "relaxed_in": "r²SCAN", "before_relaxation": {"source": "a calculated one from the Alexandria database", "space_group": "P-4m2", "cell": {"a": 4.694, "c": 11.71}, "sites": [["Sr", "2g", 0, 0.5, 0.2546], ["Mg", "1a", 0, 0, 0], ["Zn", "1b", 0.5, 0.5, 0], ["Zn", "2g", 0, 0.5, 0.6342], ["Sn", "1c", 0.5, 0.5, 0.5], ["Sn", "1d", 0, 0, 0.5], ["Sn", "2g", 0, 0.5, 0.8604]]}}, "values": {"formation_energy_eV_per_atom": -0.433, "energy_above_hull_meV_per_atom": 7, "cohesive_energy_eV_per_atom": 2.71, "band_gap_eV": 0.0, "states_at_fermi_level_per_eV_per_atom": 0.22, "unenhanced_sommerfeld_coefficient_mJ_per_K2_per_mol_of_atoms": 0.52, "density_g_per_cm3": 5.75, "volume_Å3_per_atom": 25.14, "magnetic_order": "none", "formation_energy_with_spin_orbit_eV_per_atom": -0.434, "band_gap_with_spin_orbit_eV": 0.0, "states_at_fermi_level_with_spin_orbit_per_eV_per_atom": 0.21, "dimensions_of_bonding": 3, "is_polar": false, "nearest_neighbours_Å": {"Zn–Sn": 2.62, "Mg–Sn": 2.84, "Sr–Zn": 3.54}, "neighbours": {"Sr": "6 Zn (4 at 3.54 and 2 at 3.76 Å), 8 Sn (4 at 3.55 and 4 at 3.67 Å) and 2 Mg at 3.76 Å", "Mg": "4 Sn at 2.84 Å, 4 Zn at 3.29 Å and 4 Sr at 3.76 Å", "Zn1": "4 Sn at 2.84 Å, 4 Mg at 3.29 Å and 4 Sr at 3.76 Å", "Zn2": "5 Sn (1 at 2.62 and 4 at 2.80 Å) and 4 Sr at 3.54 Å", "Sn1 and Sn2": "4 Zn at 2.80 Å, 4 Sn at 3.29 Å and 4 Sr at 3.67 Å [distorted cuboctahedron]", "Sn3": "3 Zn (1 at 2.62 and 2 at 2.84 Å), 2 Mg at 2.84 Å and 4 Sr at 3.55 Å"}, "lowest_mixture_of_other_formulas": [{"formula": "SrZn2Sn2", "space_group": "P2_1/m", "share_of_atoms": 0.5, "formation_energy_eV_per_atom": -0.401, "structure_is_from": "the Materials Project"}, {"formula": "SrMgZnSn2", "space_group": "P4/nmm", "share_of_atoms": 0.5, "formation_energy_eV_per_atom": -0.478, "structure_is_from": "OQMD"}], "energy_above_that_mixture_meV_per_atom": 7}, "notes_on_the_results": {"notes": ["The formation energy is relative to fcc Sr (ferromagnetic in r²SCAN, unlike the real metal; the moments lower that metal by about 8 meV per Sr atom), hcp Mg, hcp Zn and grey Sn.", "No lower state came from starting with parallel spins.", "Its electrons could fill whole bands, but these overlap the next by at least 0.78 eV."]}, "run_times": {"relaxation_and_ground_state": ["The learned potential PET-MAD, first guess at the structure, which DFT may not use (10 atoms): 13 s on 4 vCPUs (AMD EPYC).", "r²SCAN single point, 5 runs (10 atoms): from 11 s to 20 s (both of those: 128 k-points, spin-polarised, light settings) on 4 vCPUs (AMD EPYC), summing to 76 s.", "r²SCAN relaxation (10 atoms, 144 k-points, 5 steps): 26 s on 4 vCPUs (AMD EPYC).", "r²SCAN relaxation (10 atoms, 384 k-points, 5 steps): 15 s on 16 vCPUs (AMD EPYC).", "r²SCAN single point with band energies, 2 runs (10 atoms, 196 k-points): 13 s (bands at 101 k-points) and 21 s (bands at 288 k-points) on 16 vCPUs (AMD EPYC).", "r²SCAN single point with band energies, 2 runs (10 atoms, 196 k-points): 25 s (bands at 14 k-points) and 34 s (bands at 50 k-points) on 4 vCPUs (AMD EPYC).", "r²SCAN single point with density of states (10 atoms, 147 k-points, 1,176-point k-mesh for the density of states): 11 s on 16 vCPUs (AMD EPYC).", "r²SCAN+SOC single point with density of states (10 atoms, 147 k-points, 1,176-point k-mesh for the density of states): 40 s on 16 vCPUs (AMD EPYC).", "Together these used 38 vCPU-minutes."]}}